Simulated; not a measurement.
{"formula": "Co2O3", "space_group": "Pbcn", "property": "Bader charges", "method": {"name": "r²SCAN+U (U = 2.3 eV on Co), with Bader's analysis of the density", "program": "our DFT code", "known_error": "In our tests on over 100 crystals, our DFT code's and VASP's mean charges of an element differed by 0.01 e in the median, and by about 0.3 e at most, in perchlorates, where our DFT code's match a calculation with all the electrons."}, "notes": ["A Bader charge is not an oxidation state: in a salt it's usually smaller, and in an alloy it also counts how the atoms share the space.", "Our own script averages the atoms' charges, and gives any maximum of the density on a bond between two like atoms of a non-metal or metalloid to those atoms.", "The remaining notes are on the crystal's structure and ground state.", "In a compound of low-spin Fe, Co or Ni without moments, the gap in r²SCAN+U can be too wide as well as too narrow."], "caution": "The crystal's structure or ground state is in some doubt; see the notes after the results.", "structure": {"cell": {"a": 6.856, "b": 4.806, "c": 4.99}, "sites": [["Co", "8d", 0.1032, 0.2493, 0.035], ["O", "4c", 0, 0.5536, 0.25], ["O", "8d", 0.1513, 0.1079, 0.3927]], "relaxed_in": "r²SCAN+U (U = 2.3 eV on Co)", "starting_structure": "a guess, made by putting other elements into another crystal's structure, and relaxing or resizing it with learned potentials"}, "values": {"mean_charges_e": {"Co": 1.51, "O": -1.01}, "mean_basin_volumes_Å3": {"Co": 7.2, "O": 8.9}}, "ground_state": {"method": "r²SCAN+U", "program": "our DFT code", "energy_above_hull_meV_per_atom": 93, "magnetic_order": "none"}, "notes_on_the_results": {"notes": ["The remaining notes are on the crystal's structure and ground state.", "Another structure of this formula, one built by analogy with a form of Fe₂O₃, in space group R-3c, lies 49 meV per atom below the crystal."]}, "run_times": {"this_property": ["Our DFT code, r²SCAN+U single point with Bader charges (20 atoms, 240 k-points): 37 s on 4 vCPUs (AMD EPYC)."]}}